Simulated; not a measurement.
{"formula": "MnZrO3", "space_group": "R3c", "property": "band gap", "method": {"name": "HSE06, without phonons or spin–orbit coupling", "program": "dft", "known_error": "We have no test on such salts of divalent manganese, and in our tests on ten ionic halides without moments, to which it gave 4 to 6 eV, HSE06 was 1.1 to 2.6 eV narrower than the measured band gap."}, "notes": ["HSE06's band edges were sought on its k-mesh, at points where the ground state's bands lie at or near their edges, and where its own levels pointed to a narrower gap. So a place that symmetry doesn't fix is usually taken from those bands, and is only rough.", "Excitations within a partly filled d shell can absorb light far below this gap.", "Coordinates of k are in the reciprocal axes of the conventional cell.", "The remaining notes are on the crystal's structure and ground state.", "r²SCAN+U can choose the wrong magnetic order, or give one to a crystal that really has none."], "values": {"band_gap_eV": 4.59, "gap_type": "indirect, but nearly direct", "valence_top_at": "near k = (0, 0, 0.2)", "conduction_bottom_at": "Γ", "least_direct_gap_eV": 4.6, "least_direct_gap_at": "near k = (0, 0, 0.1)", "sizes_of_the_largest_moments_within_atomic_spheres_μB": {"Mn": 4.18}}, "structure": {"cell": {"a": 5.41, "c": 14.456}, "sites": [["Mn", "6a", 0, 0, 0], ["Zr", "6a", 0, 0, 0.2165], ["O", "18b", 0.044, 0.3547, 0.2825]], "relaxed_in": "r²SCAN+U (U = 1.7 eV on Mn)", "starting_structure": "a calculated one from the Materials Project"}, "ground_state": {"method": "r²SCAN+U", "program": "dft", "energy_above_hull_meV_per_atom": 28, "band_gap_eV": 3.64, "magnetic_order": "antiferromagnetic"}, "notes_on_the_results": {"notes": ["At their nearest, the two edges' k-points lie 0.09 Å⁻¹ apart."]}, "run_times": {"this_property": ["HSE06 single point with band energies (10 atoms, 50 k-points, bands at 7 k-points, spin-polarised): 18 s on 16 vCPUs (AMD EPYC)."]}}